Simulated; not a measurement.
{"formula": "Cu3FeS4", "space_group": "I-42m", "property": "surface energy and work function", "of": {"face": "(0 0 1)", "termination": "half a plane of Cu, with 2 S at 1.30 Å beneath it as cut"}, "method": {"name": "r²SCAN on a slab", "program": "dft", "known_error": "In our r²SCAN tests on four faces of Fe and Ni, work functions were 0.25 to 1.0 eV too low, and Fe's mean surface energy matched measurement; other magnets' are untested."}, "notes": ["The slab was started in the crystal's magnetic order, and no other was tried at the face.", "The surface stress is rough: in our test on one face of a metal, it went from 0.8 to 1.9 N/m with the mesh and the thickness.", "The moments are sizes, for each element's outermost atoms, however deep those lie. Each is within a sphere whose radius is about 0.4 of its atom's shortest bond, so a change in that bond at the face changes the value by that alone.", "The cut leaves half of one plane on each side, and a face that ends in a whole plane can have very different values.", "The cut breaks 14.7 Cu–S (2.26 Å) bonds per nm², for the two new faces together.", "The slab is bare and stoichiometric. A learned potential (PET-OMat) chose its cut and starting positions, from which r²SCAN relaxed it. A reconstruction may have been missed, and no other thickness was tried.", "The remaining notes are on the crystal's structure and ground state.", "Without a U, r²SCAN can turn an insulating sulfide or selenide with moments into a metal, as r²SCAN did GaV₄S₈ in our tests, though most such metals had no gap in HSE06 either.", "r²SCAN can give a metal moments that are too large, or that the real one lacks, and can choose the wrong order."], "caution": "Some of these results are doubtful; see the notes after them.", "values": {"surface_energy_J_per_m2": 0.62, "work_function_eV": 6.11, "tensile_surface_stress_averaged_over_directions_N_per_m": -0.5, "outer_atoms_move_out_from_slab_middle_A": {"Cu": -2.0}, "moment_within_spheres_of_topmost_atoms_μB": {"Fe": 3.1}, "their_moment_within_spheres_in_the_crystal_μB": {"Fe": 3.27}}, "structure": {"cell": {"a": 5.216, "c": 10.363}, "sites": [["Cu", "2a", 0, 0, 0], ["Cu", "4d", 0, 0.5, 0.25], ["Fe", "2b", 0, 0, 0.5], ["S", "8i", 0.2477, 0.2477, 0.3758]], "relaxed_in": "r²SCAN", "starting_structure": "a calculated one from the Materials Project", "slab": {"atoms": 16, "thickness_A": 10.4, "surface_cell": {"a": 5.22, "b": 5.22, "gamma": 90.0}}}, "ground_state": {"method": "r²SCAN", "program": "dft", "energy_above_hull_meV_per_atom": 5, "magnetic_order": "ferromagnetic"}, "notes_on_the_results": {"notes": ["Relaxing moves Cu atoms by up to 2.0 Å, so the values are of a face that has rearranged, and may no longer end as it was cut."]}, "run_times": {"this_property": ["The learned potential PET-OMat, first guess at the structure, which DFT may not use (8 atoms): 7 s on 4 vCPUs (Intel Xeon).", "The learned potential PET-OMat, screening and relaxations of candidate slabs, 3 runs (at most 96 atoms): from 35 s (1 face) to 6.1 min (13 faces) on 16 vCPUs (AMD EPYC), summing to 7.5 min.", "r²SCAN relaxation in a fixed cell, 5 runs (spin-polarised, cell with vacuum): from 25 s (16 atoms, 49 k-points, 4 steps) to 6.5 min (48 atoms, 28 k-points, 5 steps) on 16 vCPUs (AMD EPYC), summing to 17 min.", "r²SCAN single point, 10 runs (spin-polarised): from 26 s (16 atoms, 121 k-points, cell with vacuum) to 9.2 min (64 atoms, 36 k-points, cell with vacuum) on 16 vCPUs (AMD EPYC), summing to 31 min.", "Together these used 15 vCPU-hours.", "These runs were for 5 cuts of its faces together."]}}